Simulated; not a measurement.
{"formula": "Na3VF6", "space_group": "P2_1/c", "property": "phonon spectrum", "method": {"name": "harmonic phonons by finite displacements in r²SCAN+U", "program": "The DFT code for the forces and phonopy 4.13 for the interpolation, with our own scripts for the force constants and sums", "known_error": "In our tests of r²SCAN on magnetic insulators, mostly with a U, the highest optical frequency at Γ, without any longitudinal shift, was typically 1% from the measured one and at worst 35% (17 crystals), and the entropy, which lacks the spins' part, up to 22% too low (4)."}, "notes": ["The force constants are from frozen waves at 8 distinct wavevectors, on a superlattice that is at least 10 Å across.", "The LO–TO splitting is from Born charges and ε∞ found by perturbation theory with PBEsol+U, on the crystal as relaxed in PBEsol+U, with a U of 2.4 eV on V, so the longitudinal modes and the highest frequency are less sure than the rest.", "The optical frequencies at Γ are without the shift of the longitudinal modes.", "The sums over the modes are given whether or not the crystal survives to each temperature, and leave out anharmonicity, thermal expansion and the spins' part.", "An instability between the calculated wavevectors could be missed, as could a weak one to a uniform strain.", "The Debye temperature is that of a Debye spectrum with the same mean frequency, and can lie far from the usual one, which rests on the sound waves.", "The dispersion's lines are in the reciprocal axes of the conventional cell, and run from Γ up to the wave that doubles the primitive cell. A point with * is interpolated, which is least sure for the lowest branches, and can make a real mode imaginary. At ζ = 0 the longitudinal modes have their shift for that direction.", "Wavevectors q are in the reciprocal axes of the conventional cell.", "The remaining notes are on the crystal's structure and ground state.", "In our tests on five chlorides and bromides, the gap in r²SCAN with a U was up to 1.5 eV too narrow. We have tested no fluoride, whose gap may be several eV too narrow.", "r²SCAN+U can choose the wrong magnetic order, or give one to a crystal that really has none."], "caution": "The crystal's structure or ground state is in some doubt; see the notes after the results.", "structure": {"cell": {"a": 5.454, "b": 5.729, "c": 9.534, "beta": 124.1}, "sites": [["Na", "2a", 0, 0, 0], ["Na", "4e", 0.2225, 0.0635, 0.7443], ["V", "2d", 0.5, 0, 0.5], ["F", "4e", 0.1553, 0.18, 0.4443], ["F", "4e", 0.2563, 0.7199, 0.4257], ["F", "4e", 0.3956, 0.0584, 0.2711]], "relaxed_in": "r²SCAN+U (U = 1 eV on V)", "starting_structure": "a calculated one from the Materials Project"}, "values": {"has_imaginary_modes": false, "highest_frequency_cm-1": 605, "optical_frequencies_at_gamma_cm-1": [71, 75, 80, 83, 92, 122, 124, 134, 140, 142, 149, 150, 151, 163, 164, 166, 174, 180, 198, 198, 199, 199, 207, 209, 210, 219, 230, 231, 243, 249, 249, 256, 257, 265, 270, 274, 282, 287, 290, 291, 294, 314, 318, 327, 336, 341, 355, 370, 423, 481, 494, 501, 518, 529, 529, 531, 545], "highest_longitudinal_frequency_at_gamma_cm-1": 605, "frequencies_at_zone_boundary_cm-1": {"q = (1/2, 0, 0)": [43, 68, 68, 80, 80, 85, 93, 99, 111, 113, 125, 131, 139, 142, 147, 151, 159, 166, 167, 179, 188, 195, 197, 197, 210, 212, 212, 212, 217, 239, 239, 241, 248, 249, 254, 262, 270, 272, 276, 278, 279, 295, 295, 306, 316, 318, 323, 323, 371, 376, 384, 385, 481, 488, 494, 514, 536, 539, 577, 591], "q = (0, 0, 1/2)": [51, 51, 59, 59, 73, 73, 93, 93, 110, 110, 134, 134, 148, 148, 159, 159, 168, 168, 179, 179, 186, 186, 200, 200, 210, 210, 213, 213, 228, 228, 236, 236, 246, 246, 260, 260, 268, 268, 284, 284, 289, 289, 300, 300, 309, 309, 332, 332, 359, 359, 381, 381, 501, 501, 515, 515, 531, 531, 572, 572], "q = (1/2, 0, 1/2)": [60, 60, 73, 73, 84, 84, 101, 101, 109, 109, 115, 115, 138, 138, 151, 151, 164, 164, 173, 173, 184, 184, 191, 191, 216, 216, 226, 226, 229, 229, 235, 235, 244, 244, 257, 257, 265, 265, 285, 285, 291, 291, 296, 296, 314, 314, 325, 325, 374, 374, 381, 381, 489, 489, 512, 512, 537, 537, 579, 579], "q = (0, 1/2, 1/2)": [62, 62, 75, 75, 87, 87, 97, 97, 108, 108, 127, 127, 149, 149, 157, 157, 165, 165, 176, 176, 178, 178, 208, 208, 214, 214, 215, 215, 230, 230, 234, 234, 244, 244, 253, 253, 269, 269, 288, 288, 292, 292, 298, 298, 312, 312, 319, 319, 360, 360, 390, 390, 487, 487, 506, 506, 536, 536, 584, 584], "q = (0, 1/2, 0)": [65, 65, 73, 73, 87, 87, 98, 98, 113, 113, 119, 119, 139, 139, 158, 158, 162, 162, 179, 179, 188, 188, 201, 201, 210, 210, 219, 219, 223, 223, 237, 237, 244, 244, 256, 256, 270, 270, 280, 280, 293, 293, 305, 305, 308, 308, 320, 320, 365, 365, 384, 384, 503, 503, 511, 511, 534, 534, 575, 575], "q = (1/2, 1/2, 0)": [66, 66, 82, 82, 99, 99, 109, 109, 112, 112, 117, 117, 129, 129, 138, 138, 158, 158, 167, 167, 179, 179, 193, 193, 202, 202, 208, 208, 235, 235, 239, 239, 255, 255, 263, 263, 274, 274, 275, 275, 287, 287, 297, 297, 305, 305, 342, 342, 367, 367, 406, 406, 513, 513, 526, 526, 532, 532, 542, 542], "q = (1/2, 1/2, 1/2)": [69, 69, 69, 69, 90, 90, 116, 116, 123, 123, 125, 125, 128, 128, 148, 148, 155, 155, 162, 162, 174, 174, 182, 182, 203, 203, 217, 217, 223, 223, 244, 244, 248, 248, 249, 249, 270, 270, 280, 280, 288, 288, 303, 303, 310, 310, 347, 347, 358, 358, 434, 434, 501, 501, 516, 516, 531, 531, 549, 549]}, "dispersion_cm-1": {"(ζ, 0, 0)": {"ζ = 0": [0, 0, 0, 75, 76, 80, 83, 92, 122, 124, 134, 140, 143, 149, 150, 151, 163, 164, 174, 179, 180, 198, 199, 199, 207, 209, 210, 216, 219, 230, 231, 243, 249, 256, 257, 265, 268, 270, 276, 282, 287, 291, 294, 295, 318, 319, 336, 337, 341, 355, 370, 423, 483, 494, 515, 518, 529, 531, 545, 604], "ζ = 1/4*": [50, 55, 58, 71, 81, 91, 92, 102, 104, 110, 121, 124, 131, 150, 150, 152, 159, 164, 173, 179, 188, 188, 194, 199, 205, 218, 219, 226, 230, 232, 235, 238, 241, 245, 256, 261, 270, 271, 277, 280, 290, 294, 294, 300, 314, 315, 326, 332, 361, 368, 373, 400, 483, 494, 505, 528, 533, 533, 551, 599], "ζ = 1/2": [43, 68, 68, 80, 80, 85, 93, 99, 111, 113, 125, 131, 139, 142, 147, 151, 159, 166, 167, 179, 188, 195, 197, 197, 210, 212, 212, 212, 217, 239, 239, 241, 248, 249, 254, 262, 270, 272, 276, 278, 279, 295, 295, 306, 316, 318, 323, 323, 371, 376, 384, 385, 481, 488, 494, 514, 536, 539, 577, 591]}, "(0, ζ, 0)": {"ζ = 0": [0, 0, 0, 71, 78, 80, 83, 92, 124, 126, 134, 140, 142, 149, 151, 151, 163, 164, 166, 179, 182, 198, 199, 199, 199, 207, 209, 218, 219, 231, 231, 243, 249, 252, 256, 257, 270, 274, 280, 282, 290, 291, 294, 305, 314, 323, 327, 336, 341, 355, 370, 423, 481, 501, 518, 529, 529, 531, 544, 594], "ζ = 1/4*": [41, 43, 73, 79, 81, 86, 93, 94, 104, 116, 120, 127, 140, 146, 153, 158, 159, 165, 179, 180, 189, 192, 194, 197, 199, 205, 216, 217, 227, 235, 238, 238, 247, 253, 254, 258, 269, 273, 275, 282, 288, 292, 293, 306, 309, 319, 325, 327, 350, 366, 380, 395, 492, 502, 513, 530, 532, 534, 547, 590], "ζ = 1/2": [65, 65, 73, 73, 87, 87, 98, 98, 113, 113, 119, 119, 139, 139, 158, 158, 162, 162, 179, 179, 188, 188, 201, 201, 210, 210, 219, 219, 223, 223, 237, 237, 244, 244, 256, 256, 270, 270, 280, 280, 293, 293, 305, 305, 308, 308, 320, 320, 365, 365, 384, 384, 503, 503, 511, 511, 534, 534, 575, 575]}, "(0, 0, ζ)": {"ζ = 0": [0, 0, 0, 75, 80, 83, 92, 92, 122, 124, 134, 140, 149, 150, 150, 158, 163, 164, 167, 174, 180, 198, 199, 199, 207, 209, 210, 218, 225, 230, 231, 246, 249, 256, 257, 261, 265, 270, 278, 282, 287, 291, 294, 294, 318, 319, 331, 336, 341, 355, 370, 423, 494, 501, 515, 518, 529, 531, 545, 588], "ζ = 1/4*": [26, 31, 54, 69, 75, 78, 83, 93, 113, 128, 137, 140, 142, 153, 155, 157, 160, 163, 173, 176, 187, 192, 199, 201, 204, 206, 216, 218, 227, 231, 232, 240, 248, 250, 259, 260, 267, 269, 282, 284, 285, 292, 294, 296, 315, 315, 330, 335, 348, 361, 367, 408, 497, 502, 513, 519, 530, 531, 554, 584], "ζ = 1/2": [51, 51, 59, 59, 73, 73, 93, 93, 110, 110, 134, 134, 148, 148, 159, 159, 168, 168, 179, 179, 186, 186, 200, 200, 210, 210, 213, 213, 228, 228, 236, 236, 246, 246, 260, 260, 268, 268, 284, 284, 289, 289, 300, 300, 309, 309, 332, 332, 359, 359, 381, 381, 501, 501, 515, 515, 531, 531, 572, 572]}}, "density_of_states": {"bin_width_cm-1": 40, "percent_of_modes": [0, 6, 10, 10, 12, 13, 13, 12, 4, 5, 1, 0, 5, 6, 2, 0]}, "mean_frequency_cm-1": 253, "mean_frequency_by_element_cm-1": {"Na": 193, "V": 330, "F": 271}, "debye_temperature_of_the_mean_frequency_K": 486, "widest_gap_cm-1": 47, "branch_groups": [{"branches": 52, "range_cm-1": [0, 434], "kinetic_energy_percent": {"F": 59, "Na": 34}}, {"branches": 8, "range_cm-1": [481, 605], "kinetic_energy_percent": {"F": 66, "V": 32}}], "zero_point_energy_meV_per_atom": 47.1, "vibrational_free_energy_meV_per_atom": {"50 K": 47, "100 K": 45, "200 K": 32, "298 K": 9, "600 K": -99, "1000 K": -300}, "vibrational_entropy_J_per_K_mol_atoms": {"50 K": 1.9, "100 K": 7.1, "200 K": 17.6, "298 K": 25.7, "600 K": 41.8, "1000 K": 54.2}, "isochoric_heat_capacity_J_per_K_mol_atoms": {"50 K": 4.3, "100 K": 11.2, "200 K": 18.7, "298 K": 21.6, "600 K": 24.0, "1000 K": 24.6}, "isochoric_specific_heat_at_298_K_J_per_g_K": 0.923, "mean_on_site_force_constant_N_per_m": {"Na": 58, "V": 432, "F": 104}, "rms_displacement_along_one_axis_at_298_K_Å": {"Na": 0.129, "V": 0.087, "F": 0.13}, "rms_displacement_along_one_axis_at_0_K_Å": {"Na": 0.068, "V": 0.042, "F": 0.068}, "rms_displacement_by_axis_at_298_K_Å": {"Na": {"a": 0.126, "b": 0.114, "c": 0.143}, "V": {"a": 0.088, "b": 0.083, "c": 0.091}, "F": {"a": 0.129, "b": 0.125, "c": 0.137}}}, "ground_state": {"method": "r²SCAN+U", "program": "dft", "energy_above_hull_meV_per_atom": 0, "magnetic_order": "ferromagnetic", "kind_of_order_is_decided_in_this_method": false}, "notes_on_the_results": {"notes": ["The zone's boundary is listed only where a wave doubles the cell. The softest mode there has 75% of its kinetic energy on F and 25% on Na. F moves furthest.", "The forces are those of its calculated ferromagnetic order at 0 K.", "The remaining notes are on the crystal's structure and ground state.", "The magnetic order is undecided, since the lowest states are too close to rank with confidence."]}, "run_times": {"this_property": ["r²SCAN+U single point, 146 runs (spin-polarised): from 22 s (20 atoms, 128 k-points) to 2.5 min (40 atoms, 64 k-points) on 16 vCPUs (AMD EPYC), summing to 4.0 h.", "PBEsol+U single point, 4 runs (20 atoms, spin-polarised): from 9 s (24 k-points, light settings) to 16 s (36 k-points) on 4 vCPUs (AMD EPYC), summing to 45 s.", "PBEsol+U single point (20 atoms, 150 k-points, spin-polarised): 16 s on 16 vCPUs (AMD EPYC).", "PBEsol+U search for the lowest filling of the orbitals, 2 runs (20 atoms, 12 k-points, spin-polarised, light settings): 8 to 81 s each on 4 vCPUs (AMD EPYC).", "PBEsol+U relaxation (20 atoms, 36 k-points, spin-polarised, 5 steps): 13 s on 16 vCPUs (AMD EPYC).", "PBEsol+U single point with band energies, 2 runs (20 atoms, 150 k-points, spin-polarised): 17 s (bands at 36 k-points) and 24 s (bands at 97 k-points) on 16 vCPUs (AMD EPYC).", "PBEsol+U DFPT permittivity and Born charges with their ground state (20 atoms, 75 k-points, further k-points of its own for the field's response, spin-polarised): 2.4 min on 16 vCPUs (AMD EPYC).", "phonopy, phonon spectrum and thermal properties from given force constants (20 atoms): 12 s on 4 vCPUs (Intel Xeon).", "phonopy, phonon density of states from given force constants (20 atoms): 4 s on 4 vCPUs (Intel Xeon).", "phonopy, phonon dispersion from given force constants (20 atoms): 1 s on 4 vCPUs (Intel Xeon).", "Together these used 65 vCPU-hours."]}}